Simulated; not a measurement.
{"reaction": "[Zn(H₂O)₆]²⁺ + CHN₄⁻ ⇌ [Zn(CHN₄)(H₂O)₅]⁺ + H₂O", "what": "Binding of CHN₄⁻, to give Zn(II) with 1 × tetrazolate, at a net charge of +1", "ligand": {"name": "tetrazolate", "as_a_neutral_molecule": "CH₂N₄", "SMILES_without_its_movable_protons,_and_with_its_donors_numbered": "c1[n-:1][n:2][n:3][n:4]1"}, "about": "An equilibrium in water at 25 °C and infinite dilution, of the sort that decides what wet etches, cleans and polishes dissolve and keep in solution. A complex here has one central atom, and is given in its lowest form found, with whatever number of bound waters that has. Ions and ligands are crossed to fill series, so many of these species would really precipitate, polymerise or react further, or form too slowly to be seen, and none of that is considered.", "series": ["Binding of CHN₄⁻, to give M(II) with 1 × tetrazolate, at a net charge of +1", "Binding of L, with a charge of −1, to give Zn(II) with 1 × L, at a net charge of +1", "Binding of CHN₄⁻, to give Zn(II) with n × tetrazolate, at a net charge of +2 − n"], "method": {"solvent": "There are two models of the water, both inside a continuum. The fuller one gives each solute 12 explicit outer waters, beyond any that are bound to its centre. The other has no outer waters. The continuum has no hydrogen bonds, and hydrates small or highly charged ions too weakly, so without outer waters a reaction that neutralises charge is often too favourable by many powers of ten.", "structures": "The learned potential OrbMol-v2, with a cheap continuum and corrections from DFT, searched the number of bound waters, the donors, the protons' places, the shape and the conformation. The lowest forms were then relaxed in B3LYP-D4 by PySCF, in C-PCM water with SMD's radii, with def2-SVP on H to F, def2-TZVP on heavier atoms (less the main groups' f functions), and diffuse functions on N, chalcogens and halogens. They were ranked by their free energy in ωB97M-V, the main method, less 8 kJ/mol for each bound water, which is our estimate of its gain from outer waters. The lowest was given outer waters, as were any close second and any likely form with one or two more bound waters, which may last only among outer ones. The lowest of those was then taken, by that method and the potential's vibrations, or by DFT's own where those were in doubt. It's used in every method. The model with no outer waters uses the form from which that cluster was begun, which needn't be its own lowest. Except under its clusters, a species is described below as it is with no outer waters.", "outer_waters": "The learned potential searched about 250 arrangements of the outer waters on that form, and B3LYP-D4 relaxed the whole of the likeliest cluster in which the solute keeps its protons and ligands. Its vibrations are from one-sided differences of DFT's forces, less the potential's estimate of their anharmonic error. A solute X has the chemical potential of X(H₂O)₁₂, less that of (H₂O)₁₂ at a twelfth of the liquid's concentration. One minimum so stands for the liquid's many arrangements. Bound waters may come off as it relaxes, which leaves more than 12 outer ones, and those further ones are subtracted at water's own chemical potential. The solute's conformation isn't searched again among the waters, so it may keep an inner hydrogen bond that they would really open. A free ligand, or an ion with only water's ligands, usually has the mean of two or three independent searches. Any CCSD(T) value with outer waters is ωB97M-V's, plus what CCSD(T) changes in the reaction without them, in which each proton is for this counted as H₃O⁺ less H₂O. There is none if a species has another form among the waters.", "free_energies": "All methods share the terms for nuclear motion: a rigid rotor with B3LYP-D4's unscaled harmonic vibrations, from differences of its forces, with Grimme's free-rotor entropy for modes under about 100 cm⁻¹. Small imaginary wavenumbers, which waters' nearly free turns often give, count as real. The terms include the spin's multiplicity and the symmetry number, which for a complex and its clusters is that of its donors on the nearest ideal polyhedron, halved if it's chiral and its ligand isn't. A linear complex has the whole molecule's, if that is larger. Other forms, conformers and orbital degeneracy aren't counted. Solutes are at 1 mol/L, and water is the pure liquid.", "energies": "Final energies are single points by PySCF, in the def2-TZVPD basis with density fitting, in SMD's continuum of water at 25 °C, with SMD18's radii for Br and I and at least 2 Å for each metal. Elements past Kr have def2's scalar-relativistic core potentials, and there is no other relativity, no spin–orbit coupling and no counterpoise correction. The second continuum is C-PCM, with 1.2 times the van der Waals radii (1.32 Å for H, and at least 2.4 Å for metals) and no surface tensions. The values in a vacuum are on the same structures. There most ions with two or more negative charges don't bind their last electrons, which only the basis holds in. CCSD(T) is a composite estimate of its basis limit in a vacuum, with ωB97M-V's solvation energy added: Hartree–Fock in quadruple zeta, MP2's correlation extrapolated from triple and quadruple zeta (both by PySCF), and Psi4's DLPNO-CCSD(T) less its local MP2 in triple zeta, with its normal cut-offs, but for a tight one on pairs and looser ones on triples. The bases are jun-cc-pV(n+d)Z for H, B to F and Al to Cl, cc-pwCVnZ for the d block, and aug-cc-pwCVnZ less its highest diffuse shell for the heavier p block, with core potentials from Cu on. The d block's outer cores and the heavier p block's d shells are correlated, and other cores are frozen. On 14 small reactions of ours, the local approximation was 0.014 eV (0.6% of their mean size) from canonical CCSD(T) on average, and at most 0.04 eV (3%), and bound every complex a little too weakly.", "water": "With outer waters, a water molecule's chemical potential is the step from (H₂O)₁₂ to (H₂O)₁₃, by the means of about 16 searches of each. Without them, it's that of one molecule in the continuum, at 55.34 mol/L.", "properties": "Charges, spins and Wiberg's bond orders are of ωB97M-V's orbitals in SMD, in intrinsic atomic orbitals that are built on the free atoms' Hartree–Fock orbitals. The frontier levels are that calculation's too, where the lowest empty one is often a diffuse state, and the dipole is about the centre of mass.", "tests": "Of 464 species that were searched again with twice the starts, 13 came out over 14 kJ/mol lower with outer waters, which is 2.5 powers of ten in a constant, and 13 as much higher. The largest fall was 25 kJ/mol. Of 925 searches of outer waters on ions that had several, 1 ended over 25 kJ/mol above their middle one, or the lower of two. Such a stray is left out, but wouldn't be noticed in a complex with a ligand, which nearly always has only one. In 189 reactions with no outer waters, ωB97M-V/def2-QZVPPD was 2.9 kJ/mol from the main method on average (4.2% of their free energies' mean size). In 189 reactions with no outer waters, ωB97M-V by Psi4 was 0.9 kJ/mol from the main method on average (1.3% of their free energies' mean size).", "runs": "The runs below include those on rival forms, whose warnings needn't apply to the forms that are used."}, "results": [{"model": "with 12 outer waters", "equation": "[Zn(H₂O)₆]²⁺ + CHN₄⁻ ⇌ [Zn(CHN₄)(H₂O)₅]⁺ + H₂O", "known_error": "Against 553 binding constants that were measured, or follow from measured constants, ωB97M-V's values with 12 outer waters were 2.5 powers of ten off on average (50% of their mean size), with a mean error of +1.8. The other methods' average misses were: PBE0-D3(BJ) 3.3, r²SCAN-D4 2.9, CCSD(T) 2.5 (on 131). Between like-charged cases that differ only in the ion or the ligand, the 2741 changes were off by 67% of their measured mean size, and 92% of the 1754 of a power of ten or more had the right sign. Within one oxidation state, the 2708 changes were off by 67% of their measured mean size, and 92% of the 1736 of a power of ten or more had the right sign. The check of ωB97M-V, whose marks were 2 powers of ten, 50% and 85%, was missed. For the 270 with a ligand that we class, like this one, as binding by one donor, the mean error was +0.3, with a standard deviation of 1.9. For the 137 with this case's charges, the mean error was +1.3, with a standard deviation of 2.0. For the 45 with this ion, the mean error was +2.7, with a standard deviation of 2.1. Too few have this ligand to give an error for those.", "scatter": "Independent searches of one solute's outer waters scatter by about 6 kJ/mol, which here is a standard deviation of about 1.3 in the value.", "log₁₀ K of binding": {"ωB97M-V": 5.1, "PBE0-D3(BJ)": 4.9, "r²SCAN-D4": 4.9, "CCSD(T)": 5.0}, "agreement": "The 4 methods agree in sign, and span 0.2, or 4% of ωB97M-V's value. They share the structures and the model of the water, whose errors aren't in that spread."}, {"model": "with no outer waters", "equation": "[Zn(H₂O)₆]²⁺ + CHN₄⁻ ⇌ [Zn(CHN₄)(H₂O)₅]⁺ + H₂O", "known_error": "Against 553 binding constants that were measured, or follow from measured constants, ωB97M-V's values with no outer waters were 9.3 powers of ten off on average (185% of their mean size), with a mean error of +9.3. The other methods' average misses were: PBE0-D3(BJ) 10.0, r²SCAN-D4 10.1, LC-ωPBE-D3(BJ) 10.4, CCSD(T) 9.1 (on 188). Between like-charged cases that differ only in the ion or the ligand, the 2741 changes were off by 121% of their measured mean size, and 93% of the 1754 of a power of ten or more had the right sign. Within one oxidation state, the 2708 changes were off by 120% of their measured mean size, and 93% of the 1736 of a power of ten or more had the right sign. The check of ωB97M-V, whose marks were 2 powers of ten, 50% and 85%, was missed. For the 270 with a ligand that we class, like this one, as binding by one donor, the mean error was +6.9, with a standard deviation of 5.1. For the 137 with this case's charges, the mean error was +7.7, with a standard deviation of 4.2. For the 45 with this ion, the mean error was +8.0, with a standard deviation of 5.3. Too few have this ligand to give an error for those.", "log₁₀ K of binding": {"ωB97M-V": 4.9, "PBE0-D3(BJ)": 5.6, "r²SCAN-D4": 5.1, "LC-ωPBE-D3(BJ)": 5.9, "CCSD(T)": 4.7}, "agreement": "The 5 methods agree in sign, and span 1.2, or 24% of ωB97M-V's value. They share the structures and the model of the water, whose errors aren't in that spread.", "in_another_continuum": {"ωB97M-V in C-PCM": 6.8}}], "free_energy's_parts_kJ_per_mol": {"ωB97M-V energy in a vacuum": -782.2, "ωB97M-V SMD solvation": 730.9, "B3LYP-D4 nuclear motion, with spin and symmetry": 23.5, "total with no outer waters": -27.8, "ωB97M-V change to the model with outer waters": -1.3, "total with 12 outer waters": -29.1}, "species": [{"species": "[Zn(H₂O)₆]²⁺", "spin": "singlet", "coordination_number": 6, "shape": "octahedral", "bonds_to_the_centre": [{"donor": "H₂O", "B3LYP-D4_lengths_Å": [2.12, 2.12, 2.121, 2.125, 2.128, 2.128], "ωB97M-V_bond_orders": [0.11, 0.11, 0.11, 0.11, 0.11, 0.11]}], "ωB97M-V_charges_e": {"Zn": 1.58, "H₂O, on average": 0.07}, "most_positive_proton": {"on": "O", "ωB97M-V_charge_e": 0.436, "B3LYP-D4_bond_length_Å": 0.971}, "ωB97M-V_levels_eV": {"highest filled": -12.048, "lowest empty": 0.319}, "ωB97M-V_dipole_D": 6.14, "ωB97M-V_SMD_solvation_energy_kJ_per_mol": -912.2, "CCSD_T1_diagnostic": 0.0096, "B3LYP-D4_zero_point_energy_kJ_per_mol": 382.4, "B3LYP-D4_symmetric_stretch_of_the_bonds_to_the_centre_cm⁻¹": 347, "symmetry_number": 24, "searched": {"relaxations by the learned potential": 264, "constitutions ranked by DFT": 9, "forms that DFT began to relax": 6}, "other_forms": [{"form": "[Zn(H₂O)₅]²⁺", "spin": "singlet", "shape": "trigonal bipyramidal", "donors": {"H₂O": 5}, "free_energy_above_it_with_no_outer_waters_kJ_per_mol": {"ωB97M-V": 15.4, "PBE0-D3(BJ)": 12.4, "r²SCAN-D4": 18.5, "LC-ωPBE-D3(BJ)": 10.0}}], "its_clusters_with_outer_waters": [{"hydrogen_bonds_given_to_the_outer_waters": 12, "hydrogen_bonds_taken_from_them": 5, "ωB97M-V_charge_on_them_e": 0.56, "B3LYP-D4_bonds_to_the_centre_Å": {"H₂O": [2.102, 2.126, 2.15, 2.161, 2.169, 2.171]}, "ωB97M-V_chemical_potential_less_that_with_no_outer_waters_kJ_per_mol": -14.2}, {"hydrogen_bonds_given_to_the_outer_waters": 12, "hydrogen_bonds_taken_from_them": 5, "ωB97M-V_charge_on_them_e": 0.54, "B3LYP-D4_bonds_to_the_centre_Å": {"H₂O": [2.125, 2.137, 2.139, 2.141, 2.162, 2.184]}, "ωB97M-V_chemical_potential_less_that_with_no_outer_waters_kJ_per_mol": -15.3}, {"hydrogen_bonds_given_to_the_outer_waters": 11, "hydrogen_bonds_taken_from_them": 4, "ωB97M-V_charge_on_them_e": 0.56, "B3LYP-D4_bonds_to_the_centre_Å": {"H₂O": [2.119, 2.123, 2.126, 2.138, 2.162, 2.198]}, "ωB97M-V_chemical_potential_less_that_with_no_outer_waters_kJ_per_mol": -17.9}]}, {"species": "CHN₄⁻", "spin": "singlet", "ωB97M-V_most_negative_donor's_charge_e": -0.4, "ωB97M-V_levels_eV": {"highest filled": -9.619, "lowest empty": 1.725}, "ωB97M-V_dipole_D": 3.41, "ωB97M-V_SMD_solvation_energy_kJ_per_mol": -262.4, "CCSD_T1_diagnostic": 0.0133, "B3LYP-D4_zero_point_energy_kJ_per_mol": 88.4, "symmetry_number": 2, "searched": {"relaxations by the learned potential": 176, "constitutions ranked by DFT": 1, "forms that DFT began to relax": 1}, "its_clusters_with_outer_waters": [{"hydrogen_bonds_given_to_the_outer_waters": 0, "hydrogen_bonds_taken_from_them": 5, "ωB97M-V_charge_on_them_e": -0.38, "ωB97M-V_chemical_potential_less_that_with_no_outer_waters_kJ_per_mol": 1.8}, {"hydrogen_bonds_given_to_the_outer_waters": 0, "hydrogen_bonds_taken_from_them": 4, "ωB97M-V_charge_on_them_e": -0.37, "ωB97M-V_chemical_potential_less_that_with_no_outer_waters_kJ_per_mol": 0.1}, {"hydrogen_bonds_given_to_the_outer_waters": 0, "hydrogen_bonds_taken_from_them": 5, "ωB97M-V_charge_on_them_e": -0.38, "ωB97M-V_chemical_potential_less_that_with_no_outer_waters_kJ_per_mol": 2.8}]}, {"species": "[Zn(CHN₄)(H₂O)₅]⁺", "spin": "singlet", "coordination_number": 6, "shape": "octahedral", "opposite_each_other": ["H₂O and H₂O", "H₂O and H₂O", "H₂O and ring N (like atom 1) of CHN₄"], "bonds_to_the_centre": [{"donor": "ring N (like atom 1) of CHN₄", "B3LYP-D4_lengths_Å": [2.064], "ωB97M-V_bond_orders": [0.18]}, {"donor": "H₂O", "B3LYP-D4_lengths_Å": [2.135, 2.14, 2.161, 2.164, 2.179], "ωB97M-V_bond_orders": [0.11, 0.1, 0.1, 0.1, 0.1]}], "ωB97M-V_charges_e": {"Zn": 1.56, "CHN₄": -0.83, "H₂O, on average": 0.05}, "most_positive_proton": {"on": "O", "ωB97M-V_charge_e": 0.434, "B3LYP-D4_bond_length_Å": 0.971}, "ωB97M-V_levels_eV": {"highest filled": -10.4, "lowest empty": 0.433}, "ωB97M-V_dipole_D": 20.63, "ωB97M-V_SMD_solvation_energy_kJ_per_mol": -412.9, "CCSD_T1_diagnostic": 0.0113, "B3LYP-D4_zero_point_energy_kJ_per_mol": 416.6, "symmetry_number": 4, "searched": {"relaxations by the learned potential": 220, "constitutions ranked by DFT": 32, "forms that DFT began to relax": 9}, "other_forms": [{"form": "[Zn(CHN₄)(H₂O)₅]⁺", "spin": "singlet", "shape": "octahedral", "donors": {"ring N (like atom 2) of CHN₄": 1, "H₂O": 5}, "free_energy_above_it_with_no_outer_waters_kJ_per_mol": {"ωB97M-V": 0.9, "PBE0-D3(BJ)": 0.6, "r²SCAN-D4": -0.2, "LC-ωPBE-D3(BJ)": 1.5}}, {"form": "[Zn(CHN₄)(H₂O)₄]⁺", "spin": "singlet", "shape": "trigonal bipyramidal", "donors": {"ring N (like atom 2) of CHN₄": 1, "H₂O": 4}, "free_energy_above_it_with_no_outer_waters_kJ_per_mol": {"ωB97M-V": 3.4, "PBE0-D3(BJ)": -0.5, "r²SCAN-D4": 4.7, "LC-ωPBE-D3(BJ)": -2.1}}], "B3LYP-D4_harmonic_wavenumbers_cm⁻¹": "84i 44 47 68 83 92 100 101 105 124 130 137 151 154 171 193 201 225 278 286 290 329 342 399 407 410 418 527 545 548 561 570 667 730 768 901 1028 1066 1142 1147 1190 1282 1369 1483 1572 1575 1581 1585 1587 3279 3484 3746 3750 3751 3753 3797 3822 3826 3828 3829", "B3LYP-D4_atoms_Å": "Zn 0.000 0.000 0.000; C -0.618 2.195 -2.192; N -0.916 2.225 -3.492; N -0.939 0.940 -3.881; N -0.670 0.168 -2.868; N -0.462 0.931 -1.783; H -0.516 3.066 -1.548; O -2.067 -0.121 0.617; O 0.136 1.792 1.163; O -0.093 -1.875 -1.106; O 0.441 -1.156 1.741; O 2.131 0.158 -0.344; H -2.702 -0.205 -0.113; H -2.268 -0.856 1.218; H 1.016 1.967 1.534; H -0.476 1.836 1.915; H -0.360 -1.539 -1.993; H -0.811 -2.464 -0.824; H 0.936 -0.673 2.422; H 0.953 -1.963 1.572; H 2.652 -0.568 0.036; H 2.386 0.192 -1.280", "forms_compared_with_outer_waters": {"about": "Each is from its own search, and as DFT left it. Their free energies are by ωB97M-V and the learned potential's vibrations, and are unsure by about 10 kJ/mol. ", "forms": [{"form": "[Zn(CHN₄)(H₂O)₅]⁺", "spin": "singlet", "shape": "octahedral", "donors": {"ring N (like atom 1) of CHN₄": 1, "H₂O": 5}, "free_energy_kJ_per_mol": 0}, {"form": "[Zn(CHN₄)(H₂O)₅]⁺", "spin": "singlet", "shape": "octahedral", "donors": {"ring N (like atom 2) of CHN₄": 1, "H₂O": 5}, "free_energy_kJ_per_mol": 19}]}, "its_clusters_with_outer_waters": [{"hydrogen_bonds_given_to_the_outer_waters": 10, "hydrogen_bonds_taken_from_them": 5, "ωB97M-V_charge_on_them_e": 0.31, "B3LYP-D4_bonds_to_the_centre_Å": {"ring N (like atom 1) of CHN₄": [2.106], "H₂O": [2.13, 2.141, 2.146, 2.175, 2.236]}, "ωB97M-V_chemical_potential_less_that_with_no_outer_waters_kJ_per_mol": -24.6}], "the_first_cluster's_B3LYP-D4_atoms_Å": "Zn 0.000 0.000 0.000; C 0.775 2.151 -2.116; N 0.427 2.605 -3.321; N -0.699 1.956 -3.644; N -1.020 1.146 -2.676; N -0.109 1.243 -1.697; H 1.652 2.464 -1.556; O -2.119 0.076 0.327; O 0.172 1.637 1.351; O -0.284 -1.768 -1.339; O 0.193 -1.385 1.665; O 2.125 -0.147 -0.221; H -2.609 -0.333 -0.421; H -2.395 -0.386 1.148; H 1.099 1.768 1.648; H -0.384 1.586 2.171; H 0.208 -1.649 -2.188; H -1.227 -1.759 -1.612; H 0.997 -1.184 2.215; H 0.351 -2.294 1.316; H 2.492 -0.988 0.153; H 2.497 -0.098 -1.143; O 0.759 -3.682 0.265; H 0.331 -4.550 0.313; H 0.317 -3.182 -0.462; O 2.375 3.636 -4.961; H 1.597 3.365 -4.398; H 2.516 4.575 -4.769; O 2.540 -0.995 2.985; H 2.986 -1.538 2.303; H 2.776 -0.074 2.743; O 0.937 -1.362 -3.778; H 0.360 -0.784 -4.303; H 1.070 -2.151 -4.326; O 4.755 -2.254 -1.610; H 4.766 -3.006 -2.221; H 4.237 -1.550 -2.073; O 2.890 1.525 1.780; H 3.597 2.178 1.677; H 2.827 1.034 0.925; O -2.218 -1.050 2.841; H -2.655 -1.794 3.278; H -1.321 -1.360 2.564; O 3.196 -0.247 -2.666; H 3.545 0.561 -3.119; H 2.444 -0.583 -3.202; O 4.249 1.992 -3.811; H 3.612 2.607 -4.258; H 4.919 1.790 -4.482; O 3.245 -2.489 0.674; H 2.481 -3.078 0.495; H 3.826 -2.533 -0.124; O -2.790 -0.903 -2.133; H -2.298 -0.127 -2.510; H -3.565 -1.056 -2.693; O -1.458 1.495 3.531; H -0.986 1.517 4.377; H -1.803 0.575 3.452"}], "run_times": ["a search by a learned potential (OrbMol-v2, with a cheap continuum), with single points by B3LYP-D4 in C-PCM water in PySCF, 3 runs (3 to 22 atoms): 18 to 226 s each on 8 vCPUs (AMD EPYC).", "relaxation of the likeliest forms by B3LYP-D4 in C-PCM water, in PySCF, 3 runs (19 to 22 atoms): 128 to 874 s each on 8 vCPUs (AMD EPYC, Intel Xeon).", "a search by a learned potential (OrbMol-v2, with a cheap continuum), with single points and forces by B3LYP-D4 in C-PCM water in PySCF (19 atoms): 164 s on 8 vCPUs (AMD EPYC).", "relaxation of the likeliest forms by B3LYP-D4 in C-PCM water, in PySCF, 2 runs (3 to 6 atoms): 17 to 32 s each on 4 vCPUs (AMD EPYC, Intel Xeon).", "vibrations by B3LYP-D4 in C-PCM water, in PySCF, 2 runs (3 to 6 atoms): 5 to 28 s each on 4 vCPUs (AMD EPYC).", "def2-TZVPD single points in PySCF, in four functionals in SMD water, and in ωB97M-V also in C-PCM and a vacuum, 9 runs (3 to 22 atoms): 11 to 1,037 s each on 4 vCPUs (AMD EPYC, Intel Xeon).", "vibrations by B3LYP-D4 in C-PCM water, in PySCF, 5 runs (16 to 22 atoms): 155 to 695 s each on 16 vCPUs (AMD EPYC).", "a search of outer waters by a learned potential (OrbMol-v2, with a cheap continuum), 8 runs (42 to 58 atoms): 485 to 2,137 s each on 32 vCPUs (AMD EPYC, Intel Xeon).", "relaxation with outer waters by B3LYP-D4 in C-PCM water, in PySCF, 8 runs (42 to 58 atoms): 476 to 1,664 s each on 16 vCPUs (AMD EPYC, Intel Xeon).", "vibrations with outer waters by B3LYP-D4 in C-PCM water, in PySCF, 12 runs (42 to 58 atoms): 1,295 to 2,474 s each on 32 vCPUs (AMD EPYC, Intel Xeon).", "def2-TZVPD single points in PySCF, in three functionals in SMD water, 6 runs (42 to 55 atoms): 478 to 1,275 s each on 16 vCPUs (AMD EPYC, Intel Xeon).", "a search by a learned potential (OrbMol-v2, with a cheap continuum), with single points and forces by B3LYP-D4 in C-PCM water in PySCF (22 atoms): 616 s on 16 vCPUs (AMD EPYC).", "def2-TZVPD single points in PySCF, in three functionals in SMD water, 2 runs (58 atoms): 842 to 1,579 s each on 32 vCPUs (AMD EPYC)."]}